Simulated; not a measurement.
{"step": "SiHI2* → SiI2* + H*", "face": "NiSi(010)", "about": "Part of a network of reactions for the thermal atomic layer deposition of NiSi on itself. The slab was cut from the crystal at rev-vdW-DF2's lattice (a = 5.156, b = 3.364, c = 5.600 Å), and is 6.7 Å thick, with its lowest 40% of atoms held and Ni and Si outermost. In rev-vdW-DF2 its surface energy is 16% above that of the lowest face that was tried, (111), at chemical potentials midway between those of the film's equilibria with its two neighbouring solids. In rev-vdW-DF2's tests of this slab with Cl, CO and an adatom, a finer k-mesh than the energies' moved an energy of adsorption by up to 0.01 eV (0.9%), a wider cell (where the site was the same) by 0.05 eV (3.9%), and more held layers by 0.03 eV (2.3%), where the percentages are of those energies' mean size. Large adsorbates in the wide cell also shift the top atoms sideways, by up to 0.5 Å, which those tests don't cover. ", "method": "Plane-wave PAW DFT in our DFT code. rev-vdW-DF2 made the structures and vibrations, from starts that learned potentials proposed, and r²SCAN+rVV10, optB88-vdW and RPBE are single points on those structures. optB88-vdW is close kin to rev-vdW-DF2, so their agreement shows little, and RPBE has no dispersion, so it binds large fragments too weakly. A star marks what is adsorbed. Each fragment is alone in its cell on a clean face, where a film that grows is crowded and rough. Energies are electronic, with no zero-point energy unless they say so. The slab is Ni40Si40, with its lowest 32 atoms held, in a cell of 1.16 nm² by 22.5 Å, with a dipole correction. Its k-mesh is 2×2 shifted for structures and 3×3 shifted for energies, which are extrapolated from a Gaussian smearing of 0.2 eV. Each energy had a search for lower electronic states. rev-vdW-DF2's also tested for a magnet, and the other methods have spin only where it found one. Wavenumbers are with the slab held still, so by the reduced mass the stretch of a bond to one of its atoms is too low, by up to about half where that atom is much the lighter. Reactants and products are each at their lowest found, and apart, from runs that aren't among those timed here. Atoms count as bonded within 1.22 times the sum of their covalent radii plus 0.1 Å, and hollows of different stacking aren't told apart.", "search": "The learned potential PET-MAD began 18 scans and 40 guesses with the bonds half made, and refined the lowest, which it also tried at 24 other places. Another learned potential climbed from 32 copies of the lowest tops. A second search began from a low pose of SiHI2* that DFT had relaxed, and DFT also tried pulling that apart. DFT tried 4 of the lowest paths, and a lower one may exist. Moves between sites and conformers are taken to be faster than the step. One calculator jumped between all these structures, which is the likely cause of any warning on its trajectory's energy.", "known_errors": ["Against 15 barriers of small molecules on Ru, Rh, Ir and NiAl, derived from measurements (three are those of functionals that match molecular beams, one of them RPBE), the mean absolute error was 0.41 eV (46% of the mean size) in rev-vdW-DF2, 0.50 (55%) in r²SCAN+rVV10, 0.35 (39%) in optB88-vdW and 0.16 (18%) in RPBE. On average rev-vdW-DF2 put the 7 from the gas 0.56 eV (77%) too low, the 5 splittings on the surface 0.29 eV (31%) too low and the 3 recombinations 0.28 eV (22%) too high. In rev-vdW-DF2, 29 differences between them of over 0.2 eV (0.87 on average) were 58% off, and 86% had the right sign. So rev-vdW-DF2 missed our pass mark (0.2 eV and 25%, with differences under 50% off and 85% right in sign). RPBE met it. Trends between faces are barely tested. No measured case had a halogen, a precursor or a large ligand, or was on Mo or a silicide.", "A random 162 steps were searched again on PET-MAD alone, about three times as hard and from another seed. In rev-vdW-DF2 its top was over 0.1 eV lower (about 14% of a typical barrier) in 24, and that much higher in 11. Only 10 of the lower ones were converged saddles that lead to the products, and those were at most 0.5 eV lower.", "As a test of the program alone, VASP made r²SCAN+rVV10 single points on the same structures for 1099 steps of smaller fragments without spin. Its barriers differed from our DFT code's by a mean 0.004 eV (0.6% of their mean size), and by at most 0.03."], "outcome": "The top is a saddle that was converged on DFT's forces, with a negative curvature along its mode. DFT relaxations from its two sides gave the structures before and after it. Those could stop at 0.05 eV/Å, so either may be a shelf and no true minimum.", "top_above_the_reactants_eV": {"rev-vdW-DF2": 0.33, "r²SCAN+rVV10": 0.25, "optB88-vdW": 0.36, "RPBE": 0.19, "range": "0.17 eV, 60% of their mean size (0.11 eV without RPBE)"}, "reaction_energy_eV": {"rev-vdW-DF2": -0.76, "r²SCAN+rVV10": -1.01, "optB88-vdW": -0.76, "RPBE": -0.89, "range": "0.25 eV, 29% of their mean size (0.25 eV without RPBE)", "signs": "agree"}, "rates": {"about": "By transition-state theory, at kT/h over the highest in free energy of the top and the two sides, with no tunnelling, diffusion or count of equivalent paths. Where two fragments meet, a constant is per site, and is to be multiplied by both coverages. The adsorbate's atoms vibrate harmonically on a rigid slab, with imaginary modes and those under 50 cm⁻¹ raised to that, which understates the entropy of what is loosely bound.", "°C": [200, 300, 400], "forward": {"rev-vdW-DF2_zero_point_change_to_the_top_eV": -0.05, "rev-vdW-DF2_prefactor_over_the_top_at_300_°C_per_s": "7.8e+12", "log10_rate_constant_per_s": {"rev-vdW-DF2": [9.9, 10.4, 10.8], "r²SCAN+rVV10": [10.8, 11.2, 11.5], "optB88-vdW": [9.6, 10.2, 10.7], "RPBE": [11.3, 11.6, 11.9], "range": [1.7, 1.4, 1.2], "range_without_RPBE": [1.2, 1.0, 0.8]}}, "backward": {"rev-vdW-DF2_zero_point_change_to_the_top_eV": -0.05, "rev-vdW-DF2_prefactor_over_the_top_at_300_°C_per_s": "1.2e+13", "log10_rate_constant_per_s": {"rev-vdW-DF2": [1.9, 3.9, 5.3], "r²SCAN+rVV10": [0.2, 2.5, 4.1], "optB88-vdW": [1.7, 3.7, 5.2], "RPBE": [2.1, 4.0, 5.4], "range": [1.9, 1.5, 1.3], "range_without_RPBE": [1.7, 1.4, 1.2]}}}, "in_rev-vdW-DF2": {"apart": {"SiHI2*": "I to 2 Ni; Si to 2 Ni; I to 1 Si", "H*": "H to 1 Si", "SiI2*": "I to 1 Ni (×2); Si to 2 Si"}, "along_the_path": {"before": {"eV_against_the_top_on_the_structures_mesh": -0.1, "parting_Si2–H3_Å": 1.63, "bonded": "I to 1 Ni (×2); Si to 2 Si; H to 1 Si"}, "top": {"eV_against_the_top_on_the_structures_mesh": 0.0, "parting_Si2–H3_Å": 2.03, "bonded": "I to 1 Ni (×2); Si to 2 Si; H to 1 Si"}, "after": {"eV_against_the_top_on_the_structures_mesh": -1.21, "parting_Si2–H3_Å": 3.83, "bonded": "I to 1 Ni (×2); Si to 2 Si; H to 1 Si"}}, "at_the_top": {"bonds_to_the_slab_Å": {"I1–Ni(s)": [2.76], "Si2–Si(s)": [2.32, 2.45], "H3–Si(s)": [1.56], "I4–Ni(s)": [2.76]}, "own_bonds_Å": {"I1–Si2": 2.53, "Si2–I4": 2.61}, "bader_charge_e": -0.68, "bader_charges_e": {"I1": -0.33, "Si2": 0.56, "H3": -0.6, "I4": -0.32}, "work_function_eV": {"clean": 5.01, "with_it": 4.68}, "d_band_centre_of_the_bonded_atoms_when_clean_eV": -1.77, "largest_move_of_a_slab_atom_Å": 0.26, "wavenumbers_cm-1": "363i 36 42 50 55 63 100 238 275 355 528 1768", "structure_Å": "I1 0.00 0.00 2.75; Si2 2.04 -0.83 1.49; H3 1.30 -2.71 1.35; I4 3.83 -2.28 2.69; Ni(s) -0.66 -0.43 0.11; Si(s) 3.19 0.52 0.00; Si(s) 0.78 -2.26 -0.05; Ni(s) 4.50 -2.98 0.11"}}, "run_times": ["a search for a fragment's poses with the learned potential PET-MAD (84 atoms): 481 s on 16 vCPUs (AMD EPYC).", "a search for a step's saddles with the learned potential PET-MAD, 2 runs (84 atoms): 1,511 to 2,117 s each on 16 vCPUs (AMD EPYC, Intel Xeon).", "rev-vdW-DF2 search for a saddle and its ends in our DFT code, with the learned potential PET-MAD choosing the steps, 4 runs (84 atoms): 380 to 3,015 s each on 16 vCPUs (AMD EPYC, Intel Xeon).", "rev-vdW-DF2 relaxation of a slab in our DFT code (80 atoms): 40 s on 16 vCPUs (Intel Xeon).", "rev-vdW-DF2 single point on a slab in our DFT code, with a search for lower electronic states, 3 runs (80 to 84 atoms): 25 to 322 s each on 16 vCPUs (AMD EPYC, Intel Xeon).", "r²SCAN+rVV10 single point on a slab in our DFT code, with a search for lower electronic states, 2 runs (80 to 84 atoms): 185 to 243 s each on 16 vCPUs (AMD EPYC, Intel Xeon).", "optB88-vdW single point on a slab in our DFT code, with a search for lower electronic states, 2 runs (80 to 84 atoms): 43 to 48 s each on 16 vCPUs (AMD EPYC, Intel Xeon).", "RPBE single point on a slab in our DFT code, with a search for lower electronic states, 2 runs (80 to 84 atoms): 28 to 37 s each on 16 vCPUs (AMD EPYC).", "searches for saddles and their ends with a learned potential, and not DFT (84 atoms): 25 s on one shared H100.", "rev-vdW-DF2 force constants of an adsorbate by finite differences in our DFT code (84 atoms): 527 s on 16 vCPUs (AMD EPYC)."]}